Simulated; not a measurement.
{"formula": "Ni6Ga5", "space_group": "C2/m", "property": "relaxed structure and formation energy", "method": {"name": "r²SCAN", "program": "dft", "known_error": "On alloys and other crystals with few anions or none in our tests, it missed measured formation enthalpies by 0.05 eV per atom and volumes by 1.5% on average. Its competing phases and elements may have used any of our builds. Put on one zero, their energies agreed within 0.13 meV per atom in nine of ten, but about one magnetic run in fifty ended in another state."}, "notes": ["A learned potential took the relaxation's first steps, and DFT finished it. No distortion of lower symmetry was looked for, except any that an order of spins or orbitals brings, so the crystal may be unstable against one.", "The hull is built from a list of measured and predicted phases of these elements, in the same method. Most of those were relaxed by a learned potential and then loosely by DFT, which in a few left the potential's cell as it was.", "In our tests the cohesive energies of 22 transition metals missed by 0.4 eV per atom on average, and a compound carries its elements' errors in proportion.", "The states at the Fermi level are averaged over about 0.1 eV.", "A label such as Ni1 counts that element's sites, in the structure's order.", "The formation energy is relative to ferromagnetic fcc Ni and α-Ga.", "Our list of phases has no other structure of this formula, so none was compared."], "values": {"formation_energy_eV_per_atom": -0.383, "energy_above_hull_meV_per_atom": 6, "cohesive_energy_eV_per_atom": 4.21, "band_gap_eV": 0.0, "states_at_fermi_level_per_eV_per_atom": 0.45, "unenhanced_sommerfeld_coefficient_mJ_per_K2_per_mol_of_atoms": 1.06, "density_g_per_cm3": 8.65, "volume_Å3_per_atom": 12.22, "magnetic_order": "none", "dimensions_of_bonding": 3, "is_polar": false, "nearest_neighbours_Å": {"Ni–Ga": 2.35, "Ni–Ni": 2.46}, "neighbours": {"Ni1": "6 Ni (2 at 2.46, 2 at 2.58 and 2 at 2.66 Å) and 6 Ga (2 at 2.47 and 4 at 2.48 Å)", "Ni2": "6 Ga (4 at 2.44 and 2 at 2.48 Å) and 6 Ni (2 at 2.46, 2 at 2.62 and 2 at 2.71 Å)", "Ni3": "7 Ga at 2.42 to 2.65 Å and 4 Ni (2 at 2.66 and 2 at 2.71 Å)", "Ni4": "7 Ga at 2.35 to 3.02 Å and 5 Ni (1 at 2.48, 2 at 2.59 and 2 at 2.62 Å)", "Ni5": "6 Ga at 2.38 to 2.61 Å and 5 Ni at 2.46 to 2.62 Å", "Ga1": "7 Ni at 2.35 to 2.61 Å and 7 Ga at 2.67 to 3.11 Å", "Ga2": "9 Ni at 2.38 to 2.72 Å and 1 Ga at 2.75 Å", "Ga3": "8 Ni (7 at 2.41 to 2.52 and 1 at 3.02 Å) and 5 Ga at 2.79 to 3.08 Å", "Ga4": "7 Ni at 2.43 to 2.52 Å and 6 Ga at 2.88 to 3.11 Å"}, "lowest_mixture_of_other_formulas": [{"formula": "NiGa", "space_group": "P6/mmm", "share_of_atoms": 0.5, "formation_energy_eV_per_atom": -0.402, "structure_is_by_analogy": true}, {"formula": "Ni13Ga9", "space_group": "C2/m", "share_of_atoms": 0.5, "formation_energy_eV_per_atom": -0.376, "structure_is_from": "the Materials Project"}], "energy_above_that_mixture_meV_per_atom": 6}, "structure": {"cell": {"a": 9.843, "b": 7.764, "c": 7.467, "beta": 109.54}, "sites": [["Ni", "4e", 0.25, 0.25, 0], ["Ni", "4g", 0, 0.2416, 0], ["Ni", "4i", 0.0845, 0, 0.797], ["Ni", "4i", 0.372, 0, 0.491], ["Ni", "8j", 0.2111, 0.2573, 0.3252], ["Ga", "4i", 0.134, 0, 0.4945], ["Ga", "4i", 0.1655, 0, 0.1415], ["Ga", "4i", 0.3549, 0, 0.8868], ["Ga", "8j", 0.046, 0.303, 0.7044]], "relaxed_in": "r²SCAN", "before_relaxation": {"source": "a guess, made by putting other elements into another crystal's structure, and relaxing or resizing it with learned potentials", "space_group": "C2/m", "cell": {"a": 9.844, "b": 7.734, "c": 7.47, "beta": 109.1}, "sites": [["Ni", "4e", 0.25, 0.25, 0], ["Ni", "4g", 0, 0.2405, 0], ["Ni", "4i", 0.0842, 0, 0.797], ["Ni", "4i", 0.3716, 0, 0.4918], ["Ni", "8j", 0.2109, 0.2576, 0.3256], ["Ga", "4i", 0.1334, 0, 0.4937], ["Ga", "4i", 0.1662, 0, 0.1413], ["Ga", "4i", 0.3549, 0, 0.8853], ["Ga", "8j", 0.0466, 0.3032, 0.7042]]}}, "notes_on_the_results": {"notes": ["The NiGa in the mixture lies 41 meV per atom below a measured form, which is in space group Pm-3m (COD 1523760).", "The relaxed crystal is itself among the listed phases, one built by analogy with a form of Fe₆Ga₅.", "No lower state came from starting with parallel or opposed spins."]}, "run_times": {"relaxation_and_ground_state": ["The learned potential PET-OMat, first guess at the structure, which DFT may not use (22 atoms): 9 s on 4 vCPUs (Intel Xeon).", "r²SCAN single point, 13 runs: from 9 s (22 atoms, 147 k-points, light settings) to 1.9 min (44 atoms, 72 k-points, spin-polarised, light settings) on 16 vCPUs, summing to 9.0 min.", "r²SCAN relaxation (22 atoms, 144 k-points, 5 steps): 73 s on 16 vCPUs (Intel Xeon).", "r²SCAN single point with band energies (22 atoms, 192 k-points, bands at 268 k-points): 1.7 min on 16 vCPUs (Intel Xeon).", "Together these used 3.2 vCPU-hours."]}}